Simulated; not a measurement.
{"formula": "BaBPO5", "space_group": "P3_221", "property": "point defect", "of": {"defect": "O vacancy", "site": ["O", "3b", 0.9596, 0, "1/6"]}, "method": {"name": "r²SCAN supercell at one k-point, searched from several starting structures in PBEsol, corrected for its size, and set against HSE06's band edges", "program": "VASP 6.6.1, with our DFT code for the band edges and the permittivity, and pydefect 0.10.1 for the correction", "known_error": "Seven anion vacancies' levels were 0.6 eV from measured ones on average; formation energies were 0.5 eV off for Schottky and Frenkel pairs, nearly all in halides, and a like calculation of neutral oxygen vacancies was 0.8 eV off."}, "notes": ["The remaining notes are on the crystal's structure and ground state.", "The gap in r²SCAN is typically 20 to 30% too narrow, by our tests."], "caution": "Some of these results are doubtful; see the notes after them.", "values": {"host_band_gap_eV": 7.53, "stable_charges": [2, 0], "further_charges_may_be_stable": true, "transition_levels": [{"charges": "+2/0", "above_valence_band_eV": 3.6, "below_conduction_band_eV": 3.93}], "formation_energy_with_fermi_level_at_valence_band_top_eV": {"+2": -4.42, "+1": -0.33, "0": 2.77}, "formation_energy_with_fermi_level_in_mid_gap_eV": 2.77, "growth_for_these_energies": {"favours_the_defect": "most", "chemical_potentials_from_elements_at_0_K_eV": {"O": -3.67}, "in_equilibrium_with": ["elemental P", "solid BaB₄O₇ from the Materials Project", "solid Ba₃(PO₄)₂ from the Materials Project"]}, "opposite_growth": {"chemical_potentials_from_elements_at_0_K_eV": {"O": -1.1}, "in_equilibrium_with": ["O₂ gas at 1000 K and 1 bar"], "adds_to_formation_energy_eV": 2.57}, "capture_of_a_carrier": {"charge_before": 1, "captures": "hole", "zero_phonon_line_eV": 4.09, "relaxation_energy_eV": 2.44, "mean_phonon_energy_meV": 91, "huang_rhys_factor": 26.8, "classical_barrier_to_nonradiative_capture_eV": 0.28, "emission_peak_if_radiative_eV": 1.64, "emission_width_at_300_K_eV": 1.14}}, "structure": {"cell": {"a": 7.136, "c": 6.996}, "sites": [["Ba", "3a", 0.3939, 0, "2/3"], ["B", "3a", 0.9069, 0, "2/3"], ["P", "3b", 0.3891, 0, "1/6"], ["O", "3b", 0.9596, 0, "1/6"], ["O", "6c", 0.1391, 0.3216, 0.9633], ["O", "6c", 0.1433, 0.5702, 0.7006]], "relaxed_in": "r²SCAN", "starting_structure": "a measured one from the Crystallography Open Database"}, "ground_state": {"method": "r²SCAN", "program": "our DFT code", "energy_above_hull_meV_per_atom": 0, "magnetic_order": "none"}, "notes_on_the_results": {"notes": ["Charges from +2 to 0 were calculated, in a supercell of 72 atoms whose images lie 10.0 Å apart. There, at one mean-value k-point, away from Γ, VASP relaxed nine defect structures with PBEsol, and then, with r²SCAN, the best at each charge that the defect held. A relaxation stops, often at its first step in the second functional, once it is predicted to gain under 4 meV more in the first or 8 meV in the second, and that gain is counted. One that runs out of steps may have up to 50 meV left. The size correction (after Kumagai and Oba) uses a static permittivity of 7.8. Of three sites it is on the one that is lowest at a charge of +2, by 0.19 and 1.57 eV in PBEsol. Its other charges were started only there, and on another site its levels may differ.", "Aligned by the mean electrostatic potential, HSE06's valence-band top lies 0.85 eV below r²SCAN's, and its conduction-band bottom 0.31 eV above r²SCAN's, whose gap is 6.37 eV with the supercell's settings. Unless it is said below, a deep level stays put while those edges move, so its depth changes by that edge's shift.", "The level (+2/0) takes more than one electron at once (negative U), and there the charge +1 lies 0.49 eV higher.", "At a charge of +2, its 2 nearest B (at first 1.44 Å away) move about 0.55 Å outwards. At a charge of 0, its 2 nearest B (at first 1.44 Å away) move about 0.25 Å inwards.", "At a charge of +1 the defect can capture a hole from the valence-band top, which frees 4.09 eV. The atoms then move, by 4.2 amu^½ Å in mass-weighted distance, and give 2.44 eV to phonons, so the emission peaks at 1.64 eV. Of that relaxation, 0.52 eV is the correction for the cell's size, mostly for the ions' polarisation beyond it. The motion and its forces are only those within the cell. By the forces that set off that motion, the phonons' mean energy is 91 meV, and so the Huang–Rhys factor is 27. That makes the band 1.11 eV wide at half its height in the cold, and 1.14 eV at 300 K. The two states' parabolas cross 0.28 eV up, which is the classical barrier to capture without light. Any error in HSE06's gap passes into these energies. This capture is at the level (+2/+1), 4.09 eV above the valence-band top and 3.44 eV below the conduction-band bottom. That isn't among the levels above, since the state at a charge of +1 misses being stable by 0.49 eV where it comes nearest. In that state, with one unpaired electron and 52% of the atoms' spin on two B, its 2 nearest B (at first 1.44 Å away) move about 0.2 Å outwards. Stiff modes rule the phonons' mean energy, so the Huang–Rhys factor is a lower bound. The hole is taken from its band's edge, though by this method it first traps itself in this crystal, by 0.75 eV, which would lower the zero-phonon line by as much. In our tests in GaN, this method's emission peaks were 0.15 to 0.9 eV too low.", "No run was made at a negative charge, since the search stops where PBEsol shows no level of the defect's own for more electrons, so such a state isn't ruled out.", "O₂ is taken as no richer than at 1000 K and 1 bar, and all else is at 0 K. With the Fermi level less than 2.21 eV above the valence-band top its energy is below zero, so it would form until it had pushed the Fermi level back.", "HSE06 often makes so wide a gap too narrow, by a few tenths of an eV or, in the widest, by over 2 eV, so levels may lie further from one edge or both than is given, and one just inside the true gap may be missed. The edges' error also passes into the formation energies of charged states, and of those with a shallow or localised carrier."]}, "run_times": {"this_property": ["Our DFT code, r²SCAN single point (24 atoms, 48 k-points): 18 s on 4 vCPUs (Intel Xeon Platinum 8375C).", "Our DFT code, HSE06 single point (24 atoms, 18 k-points): 37 s on 16 vCPUs (AMD EPYC).", "Our DFT code, r²SCAN single point with band energies (24 atoms, 80 k-points, bands at 4 k-points): 21 s on 4 vCPUs (Intel Xeon 6975P-C).", "Our DFT code, r²SCAN DFPT Γ-point phonons, permittivity and Born charges with their ground state (24 atoms, 48 k-points, further k-points of its own for the field's response): 55 s on 16 vCPUs (AMD EPYC).", "pydefect, finite-size charge corrections, 10 runs: 2 to 3 s each on 4 vCPUs, summing to 22 s.", "Its runs, timed or not, include those on the perfect crystal, and any on an element, but not those behind its hull of competing phases."]}}